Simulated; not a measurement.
{"material": "amorphous SiO₂/largely crystalline HfO₂ with an oxide layer of 75% Ba and 25% V", "family": "dipole layers between amorphous silica and largely crystalline hafnia", "design": {"dopant": "V", "codopant": "Ba", "share": 75}, "added_cations_1e14_per_cm2": {"Ba": 5.44, "V": 1.81}, "method": "Learned potentials made this structure. NEP89 quenched the two films, and PET-MAD relaxed them, and then, with every mass set to 25 u, melted the middle of the stack at 5000 K, held it at 3200 K for 4.5 ps, cooled it to 1400 K in 9 ps and then to 100 K, and relaxed it. r²SCAN at 500 eV (PAW, Γ point, dipole correction) then relaxed it for up to 12 steps, towards 0.12 eV/Å. Atoms tagged 0 stayed where the potentials put them, and those tagged 2 moved as one body. The undoped stacks' and crystalline oxides' values were calculated beforehand in the DFT code, with the same PAW files. A threshold shift is the vacuum step of a blank, which is the same stack with a layer of HfO₂, less this stack's.", "check_against_measurements": "This method missed its check: for six elements, differences between mean shifts were 0.32 V off, where 0.25 was allowed and predicting no change gives 0.44. That supports a large change's direction, and not its size. The other quantities are unchecked. No measured shift was compared for Ba. No measured shift was compared for V.", "limits": "There is no silicon channel, gate metal or fixed charge, and the layer was put at the interface by hand. The potentials have no explicit long-range electrostatics. PET-MAD's energies favour large dipoles more than r²SCAN's do, so it probably exaggerates differences between layers. The slab's free faces can set its gap. The melt's height is fixed by an assumed volume for each oxide, which the added thickness mostly repeats.", "note": "This is one small glass. Its step scatters from glass to glass by 0.6 to 1.2 V, depending on the layer, so only the mean of many is a prediction. A state's shares are as the DFT code divides it among the atoms, and another division would give other shares.", "zero_of_the_shifts": "The blank only adds HfO₂ to HfO₂, which should shift nothing, yet its vacuum step lies 0.26 ± 0.05 V from that of the stack with no layer, for an unknown cause. So the zero of these shifts is unsure by about that much, and those from the blank were mostly more negative than the measured ones.", "threshold_shift_of_all_cells_V": {"mean": -1.229, "standard_error": 0.091, "cells": 128, "mean_from_the_stack_with_no_layer": -0.965}, "r2SCAN": {"vacuum_step_hafnia_less_silica_eV": -0.429, "slab_gap_eV": 1.954, "highest_filled_state_shares": {"O": 0.95, "Si": 0.0, "Hf": 0.05, "Ba": 0.0, "V": 0.0}, "lowest_empty_state_shares": {"O": 0.29, "Si": 0.0, "Hf": 0.02, "Ba": 0.01, "V": 0.69}, "threshold_shift_V": -0.993, "largest_force_left_eV_per_angstrom": 0.116, "dopants": {"Ba": {"effective_coordination_number": 5.43, "oxygen_bond_angstrom": 2.708, "share_of_its_oxygens_on_Si": 0.5, "share_of_its_oxygens_on_Hf": 0.53}, "V": {"effective_coordination_number": 4.14, "oxygen_bond_angstrom": 1.766, "share_of_its_oxygens_on_Si": 0.33, "share_of_its_oxygens_on_Hf": 0.44}}, "Si_O_Si_bridges": 40, "oxygens_on_one_Si": 16, "O_O_bonds": 0}, "structure_from_the_learned_potentials": {"cell_angstrom": [10.5, 10.5, 30.0], "elements": "O O Si O O O O O O Si Si O Si Si Si O O O Si O O O Si O O O Si Si O O Si O O O Si O Si O O Si O O O O O Si O Si O Si Si O O Si Si Si O O O O O Si O O O O Si Si O O O O Hf Hf O Hf O O Hf O Hf O O Hf Hf O Hf O Hf O O O O O O Hf O O O O O Hf O Hf O O Hf Hf O O Hf O O O O O O O O O Hf O O O O Hf O O Hf Hf Hf O O Hf O Hf Hf O O O O O Hf O O Ba O Ba O Ba O Ba O Ba O O O O O V O Ba V", "tags": "1000010001111101010001000001111010010001110111011001110010010001001010101112121211112221212222111111221111212121222121221211221211112222222211221111111111111111111", "positions_angstrom": [[5.257, 4.436, 10.335], [2.27, 1.735, 8.552], [4.449, 5.534, 6.355], [8.019, 7.15, 5.362], [8.524, 3.012, 6.587], [9.221, 4.454, 11.439], [5.318, 6.712, 5.614], [0.569, 9.319, 8.802], [6.514, 10.289, 7.852], [2.918, 0.766, 9.779], [4.342, 5.415, 11.312], [5.644, 8.548, 9.693], [4.86, 2.645, 16.548], [5.395, 0.184, 14.598], [6.81, 8.898, 8.67], [6.282, 2.557, 17.321], [5.598, 1.404, 5.989], [8.334, 9.048, 9.315], [6.651, 0.181, 6.254], [6.735, 7.722, 7.56], [9.37, 0.597, 8.006], [4.575, 9.345, 14.89], [8.494, 4.187, 7.699], [1.124, 5.967, 8.478], [9.398, 8.479, 7.053], [2.342, 7.92, 7.331], [1.857, 1.486, 6.964], [9.897, 3.455, 10.313], [4.391, 1.09, 10.556], [0.46, 6.332, 11.141], [8.447, 1.303, 11.923], [7.057, 4.287, 8.4], [0.861, 4.686, 13.23], [2.818, 5.676, 6.261], [5.484, 4.293, 8.744], [0.903, 0.155, 18.524], [4.62, 2.615, 6.487], [8.17, 0.663, 5.818], [8.886, 5.684, 7.283], [4.831, 8.347, 11.11], [1.876, 0.813, 10.98], [3.283, 8.536, 11.29], [1.88, 10.378, 6.733], [5.192, 6.791, 11.551], [0.985, 3.92, 10.329], [1.411, 5.504, 10.046], [4.791, 5.529, 7.95], [1.485, 9.567, 17.457], [5.104, 1.123, 13.241], [1.972, 9.331, 7.966], [1.638, 6.504, 7.011], [9.464, 1.987, 10.826], [4.832, 3.772, 15.392], [10.213, 5.416, 12.404], [9.27, 1.555, 6.683], [6.573, 7.714, 5.94], [2.954, 5.64, 10.465], [0.367, 1.914, 6.406], [4.869, 4.063, 5.755], [5.646, 9.533, 11.949], [4.868, 2.918, 8.089], [9.285, 6.987, 6.401], [3.149, 9.836, 8.958], [8.966, 10.318, 12.27], [9.59, 3.572, 8.727], [6.321, 9.27, 5.468], [5.485, 0.618, 11.682], [9.541, 9.507, 8.309], [3.553, 2.789, 17.496], [3.066, 2.214, 6.167], [9.165, 6.229, 13.364], [0.346, 6.641, 6.009], [4.855, 4.677, 20.538], [8.456, 4.992, 20.239], [10.212, 0.326, 21.014], [3.122, 0.742, 23.101], [0.536, 0.636, 13.85], [8.372, 9.833, 22.622], [4.667, 9.836, 20.478], [6.621, 7.428, 24.635], [3.147, 2.123, 19.373], [6.979, 10.464, 14.934], [2.762, 8.989, 18.391], [4.205, 9.625, 16.923], [10.122, 5.989, 23.112], [3.118, 4.615, 24.586], [8.375, 3.324, 24.208], [4.302, 7.494, 17.082], [4.873, 8.576, 24.206], [5.442, 8.263, 19.486], [1.373, 7.105, 22.82], [4.87, 1.86, 22.815], [4.872, 7.107, 22.817], [3.12, 9.866, 24.569], [7.08, 6.587, 15.925], [10.352, 6.762, 18.21], [10.175, 5.672, 21.074], [0.16, 8.194, 19.725], [6.273, 9.195, 17.133], [10.055, 4.805, 18.851], [10.12, 7.427, 24.635], [3.122, 5.988, 23.112], [5.024, 5.765, 18.797], [6.295, 7.138, 17.722], [8.646, 8.647, 16.782], [7.979, 3.127, 19.684], [6.621, 5.992, 23.109], [1.374, 4.697, 20.274], [10.126, 2.175, 24.628], [3.008, 0.624, 20.832], [8.372, 8.579, 24.207], [3.217, 5.948, 20.886], [8.377, 4.584, 22.629], [1.376, 1.859, 22.81], [1.367, 9.831, 22.622], [6.641, 5.602, 21.0], [6.624, 9.871, 24.578], [9.164, 0.623, 15.84], [4.877, 9.832, 22.623], [10.127, 4.617, 24.586], [1.226, 9.73, 20.447], [3.122, 2.172, 24.635], [1.798, 6.086, 18.727], [1.298, 2.917, 19.317], [4.868, 4.581, 22.629], [4.871, 3.324, 24.21], [6.434, 0.459, 20.815], [6.622, 4.618, 24.58], [3.483, 7.221, 19.231], [6.628, 1.755, 19.162], [8.874, 7.157, 15.176], [5.127, 2.844, 19.828], [8.37, 7.108, 22.818], [10.124, 0.74, 23.102], [6.622, 2.178, 24.631], [1.372, 8.575, 24.206], [6.622, 0.742, 23.103], [3.124, 7.425, 24.638], [10.121, 9.869, 24.577], [8.373, 1.859, 22.815], [4.771, 1.109, 15.84], [4.651, 0.447, 18.686], [1.375, 3.324, 24.208], [1.372, 4.58, 22.627], [0.697, 8.258, 17.016], [2.26, 2.576, 12.779], [6.903, 1.368, 11.339], [0.916, 9.074, 11.749], [4.162, 4.675, 12.723], [3.263, 5.793, 15.221], [3.079, 3.575, 20.742], [6.71, 3.95, 13.608], [9.98, 6.104, 16.302], [9.947, 2.356, 17.813], [2.363, 10.27, 16.311], [3.094, 8.539, 20.767], [8.511, 1.954, 13.409], [9.587, 8.946, 14.324], [7.949, 0.424, 18.16], [9.497, 0.174, 14.111], [8.116, 6.616, 18.838], [8.287, 9.03, 20.286], [7.817, 10.087, 16.627]]}, "structure_after_r2SCAN": {"cell_angstrom": [10.5, 10.5, 30.0], "elements": "O O Si O O O O O O Si Si O Si Si Si O O O Si O O O Si O O O Si Si O O Si O O O Si O Si O O Si O O O O O Si O Si O Si Si O O Si Si Si O O O O O Si O O O O Si Si O O O O Hf Hf O Hf O O Hf O Hf O O Hf Hf O Hf O Hf O O O O O O Hf O O O O O Hf O Hf O O Hf Hf O O Hf O O O O O O O O O Hf O O O O Hf O O Hf Hf Hf O O Hf O Hf Hf O O O O O Hf O O Ba O Ba O Ba O Ba O Ba O O O O O V O Ba V", "tags": "1000010001111101010001000001111010010001110111011001110010010001001010101112121211112221212222111111221111212121222121221211221211112222222211221111111111111111111", "positions_angstrom": [[5.263, 4.473, 10.337], [2.27, 1.735, 8.552], [4.449, 5.534, 6.355], [8.019, 7.15, 5.362], [8.524, 3.012, 6.587], [9.287, 4.419, 11.301], [5.318, 6.712, 5.614], [0.569, 9.319, 8.802], [6.514, 10.289, 7.852], [2.996, 0.792, 9.743], [4.319, 5.517, 11.26], [5.62, 8.518, 9.643], [5.323, 2.999, 16.047], [5.677, 0.446, 14.198], [6.81, 8.898, 8.67], [6.682, 2.873, 16.901], [5.598, 1.404, 5.989], [8.328, 9.044, 9.302], [6.651, 0.181, 6.254], [6.735, 7.722, 7.56], [9.37, 0.597, 8.006], [4.679, 9.736, 14.475], [8.494, 4.187, 7.699], [1.124, 5.967, 8.478], [9.398, 8.479, 7.053], [2.342, 7.92, 7.331], [1.857, 1.486, 6.964], [10.065, 3.436, 10.242], [4.548, 1.105, 10.274], [0.52, 6.337, 11.126], [8.58, 1.244, 11.566], [7.057, 4.287, 8.4], [0.75, 4.596, 13.185], [2.818, 5.676, 6.261], [5.484, 4.293, 8.744], [0.97, 0.753, 17.989], [4.62, 2.615, 6.487], [8.17, 0.663, 5.818], [8.886, 5.684, 7.283], [4.934, 8.388, 11.124], [2.092, 0.874, 11.04], [3.406, 8.568, 11.4], [1.88, 10.378, 6.733], [5.295, 6.814, 11.539], [1.123, 3.952, 10.258], [1.471, 5.55, 10.022], [4.791, 5.529, 7.95], [1.535, 10.139, 16.939], [5.427, 1.381, 12.837], [1.972, 9.331, 7.966], [1.638, 6.504, 7.011], [9.751, 1.925, 10.66], [5.488, 4.068, 14.873], [10.214, 5.404, 12.316], [9.27, 1.555, 6.683], [6.573, 7.714, 5.94], [3.022, 5.814, 10.321], [0.367, 1.914, 6.406], [4.869, 4.063, 5.755], [5.815, 9.638, 11.792], [4.868, 2.918, 8.089], [9.285, 6.987, 6.401], [3.149, 9.836, 8.958], [9.019, 10.265, 11.966], [9.59, 3.572, 8.727], [6.321, 9.27, 5.468], [5.685, 0.696, 11.348], [9.541, 9.507, 8.309], [3.946, 3.338, 16.852], [3.066, 2.214, 6.167], [9.072, 6.25, 13.12], [0.346, 6.641, 6.009], [4.892, 5.184, 20.047], [8.541, 5.48, 19.82], [10.24, 0.907, 20.497], [3.159, 1.284, 22.593], [0.478, 0.753, 13.56], [8.408, 10.376, 22.114], [4.678, 10.374, 20.0], [6.657, 7.971, 24.127], [3.297, 2.667, 18.733], [7.224, 10.585, 14.542], [2.79, 9.559, 17.902], [4.275, 10.113, 16.475], [10.158, 6.532, 22.604], [3.154, 5.158, 24.078], [8.412, 3.867, 23.7], [4.349, 8.03, 16.719], [4.91, 9.119, 23.698], [5.466, 8.762, 19.086], [1.41, 7.648, 22.312], [4.907, 2.402, 22.307], [4.909, 7.65, 22.309], [3.156, 10.408, 24.061], [6.934, 6.961, 15.586], [10.366, 7.343, 17.74], [10.255, 6.25, 20.566], [0.188, 8.789, 19.223], [6.328, 9.659, 16.761], [10.113, 5.305, 18.414], [10.157, 7.97, 24.127], [3.159, 6.531, 22.604], [5.025, 6.24, 18.284], [6.363, 7.615, 17.399], [8.679, 8.871, 16.605], [8.144, 3.579, 19.306], [6.658, 6.534, 22.601], [1.436, 5.218, 19.694], [10.162, 2.717, 24.12], [3.048, 1.204, 20.265], [8.409, 9.122, 23.699], [3.251, 6.455, 20.374], [8.414, 5.126, 22.121], [1.413, 2.402, 22.302], [1.404, 10.373, 22.114], [6.674, 6.104, 20.494], [6.661, 10.414, 24.07], [9.27, 0.855, 15.565], [4.914, 10.374, 22.115], [10.163, 5.16, 24.078], [1.252, 10.338, 19.92], [3.158, 2.714, 24.127], [1.819, 6.662, 18.225], [1.548, 3.58, 18.432], [4.904, 5.124, 22.121], [4.908, 3.867, 23.702], [6.479, 0.947, 20.373], [6.659, 5.16, 24.072], [3.494, 7.774, 18.76], [6.804, 2.236, 18.813], [8.736, 7.375, 14.797], [5.261, 3.383, 19.279], [8.407, 7.65, 22.31], [10.16, 1.282, 22.594], [6.658, 2.72, 24.123], [1.409, 9.117, 23.698], [6.658, 1.285, 22.595], [3.161, 7.968, 24.13], [10.158, 10.412, 24.069], [8.41, 2.401, 22.307], [5.116, 1.463, 15.4], [4.731, 0.959, 18.191], [1.411, 3.866, 23.7], [1.409, 5.122, 22.119], [0.739, 8.82, 16.534], [2.368, 2.595, 12.944], [7.104, 1.347, 10.844], [1.051, 9.135, 11.828], [4.013, 4.772, 12.62], [3.827, 5.909, 15.218], [3.124, 4.059, 20.161], [6.885, 4.073, 12.818], [9.951, 6.502, 15.925], [9.958, 2.92, 17.278], [2.455, 10.843, 15.805], [3.099, 9.093, 20.275], [8.537, 1.949, 13.03], [9.574, 9.072, 14.059], [8.083, 0.763, 17.873], [9.437, 0.306, 13.842], [8.16, 7.068, 18.446], [8.312, 9.445, 19.893], [7.95, 10.371, 16.394]]}, "run_times": ["melt and quench of 2 cells with the learned potential PET-MAD, 64 runs (163 atoms): 2,195 to 5,053 s each on 4 vCPUs (AMD EPYC, Intel Xeon).", "r²SCAN relaxation, 128 runs (163 atoms): 127 to 901 s each on 16 vCPUs (AMD EPYC, Intel Xeon).", "HSE06 single point, 4 runs (163 atoms): 440 to 866 s each on 16 vCPUs (AMD EPYC, Intel Xeon)."]}